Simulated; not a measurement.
{"formula": "La2Rh4GaSn3", "space_group": "P-4m2", "property": "orbital make-up of the electronic states", "method": {"name": "r²SCAN, with Löwdin's projections of the states", "program": "our DFT code", "known_error": "In our tests on 61 crystals, our DFT code and VASP agreed within 0.05 eV on a centre and 1 point on a share nine times in ten, but another choice of orbitals often changes a share by 10 to 60% of itself, and typically moves a centre by 0.1 eV, or by 0.3 for an early metal's d and 0.7 for a metal's p."}, "notes": ["Our DFT code projects the states on free atoms' orbitals, made orthogonal by Löwdin's method, and our own script averages over energy, so counts and shares are approximate.", "A shell's centre is the mean energy of the middle 80% of its filled states, over all its element's atoms, and its marks are the means around their 10% and 90% points. Its count includes its share of the bonds, so a formally empty shell has one too.", "Energies are from the Fermi level, and states are counted down to −12 eV, or −17 for La 5d, Ga 4s, Ga 4p, Sn 5s and Sn 5p. A shell may have gaps between its marks, so its centre is a mean and needn't be a level. Weight in a distant band can pull a mark far out, and the centre too.", "Densities of states are of both spins, and are converged to about 5%, except beside narrow peaks and in dips. Those at the Fermi level are averaged over about 0.1 eV, so beside a steep edge they take in its tail.", "The rest of the states lies in shells that aren't named, such as most elements' outer s, or in no orbital, as between the atoms. Most metals' empty p shells aren't projected on, so their neighbours' counts and shares take in part of that weight.", "The d shell of La is wide enough to take in part of the neighbours' states, so its weight in the filled states and at the Fermi level can be too high.", "The f shell of La is empty in the free atom, so its count is mixed in from other states, and its weight in the filled states and at the Fermi level depends much on the projection.", "These states are calculated without spin–orbit coupling, which would split Sn 5p."], "structure": {"cell": {"a": 4.467, "c": 10.603}, "sites": [["La", "2g", 0, 0.5, 0.2538], ["Rh", "1a", 0, 0, 0], ["Rh", "1b", 0.5, 0.5, 0], ["Rh", "2g", 0, 0.5, 0.6248], ["Ga", "1c", 0.5, 0.5, 0.5], ["Sn", "1d", 0, 0, 0.5], ["Sn", "2g", 0, 0.5, 0.8695]], "relaxed_in": "r²SCAN", "starting_structure": "a calculated one from the Alexandria database"}, "values": {"filled_shells": {"La 5d": {"electrons_per_atom": 2.0, "centre_eV": -2.4, "lower_mark_eV": -6.8, "upper_mark_eV": -0.2}, "La 4f": {"electrons_per_atom": 0.2, "centre_eV": -1.68, "lower_mark_eV": -4.3, "upper_mark_eV": -0.2}, "Rh 4d": {"electrons_per_atom": 8.5, "centre_eV": -2.45, "lower_mark_eV": -4.0, "upper_mark_eV": -1.2}, "Ga 4s": {"electrons_per_atom": 1.2, "centre_eV": -6.48, "lower_mark_eV": -8.6, "upper_mark_eV": -2.5}, "Ga 4p": {"electrons_per_atom": 2.0, "centre_eV": -2.86, "lower_mark_eV": -6.8, "upper_mark_eV": -0.3}, "Sn 5s": {"electrons_per_atom": 1.3, "centre_eV": -7.97, "lower_mark_eV": -8.9, "upper_mark_eV": -4.0}, "Sn 5p": {"electrons_per_atom": 2.6, "centre_eV": -3.05, "lower_mark_eV": -4.9, "upper_mark_eV": -0.6}}, "states_at_the_fermi_level_per_eV_per_atom": 0.68, "mean_states_per_eV_per_atom_in_ranges_from_the_fermi_level": {"−1.5 to 0 eV": 0.59, "−0.3 to 0 eV": 0.66, "0 to 0.3 eV": 0.7, "0 to 1.5 eV": 0.55}, "shares_at_the_fermi_level_percent": {"Rh 4d": 32, "La 5d": 27, "Sn 5p": 21, "Ga 4p": 9, "La 4f": 3, "Sn 5s": 2, "Ga 4s": 1, "the rest": 6}, "states_at_the_fermi_level_per_eV_per_atom_of_its_element": {"La 5d": 0.9, "La 4f": 0.097, "Rh 4d": 0.54, "Ga 4s": 0.045, "Ga 4p": 0.62, "Sn 5s": 0.045, "Sn 5p": 0.47}}, "ground_state": {"method": "r²SCAN", "program": "our DFT code", "energy_above_hull_meV_per_atom": 26, "magnetic_order": "none"}, "notes_on_the_results": {"notes": ["Within 1.5 eV of the Fermi level the density of states, per eV and atom and averaged over about 0.1 eV, is highest (0.98) at the lower end of that range. Within 1.5 eV of the Fermi level it is lowest (0.34) at +1.15 eV."]}, "run_times": {"this_property": ["Our DFT code, r²SCAN single point with density of states (10 atoms, 256 k-points, 1,575-point k-mesh for the density of states): 40 s on 16 vCPUs (AMD EPYC)."]}}